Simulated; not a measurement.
{"molecule": "MoClBr", "what": "The cross section and rate for the ionisation of bromochloromolybdenum by electrons, with its polarisability, in the gas", "formula": "BrClMo", "about": "Each species is calculated as one molecule in vacuum, in its lowest form found. Molecules are chosen to fill series, and some have never been made.", "series": ["The ions of MClBr, in the gas", "The ions of MoBrX, in the gas", "The ions of MoClX, in the gas", "The ions of MoOₙClBr, in the gas", "The ions of MoClₙBr, in the gas", "The ions of MoCl₂₋ₙBrₙ, in the gas", "The ions of MoClBrₙ, in the gas"], "method": {"structure": "The lowest form found of the neutral, a quintet, from starts that the learned potential OrbMol-v2 proposed. It was relaxed in ωB97X-D3(BJ), in PySCF.", "cross_section": "The binary-encounter-Bethe (BEB) model of Kim and Rudd (Phys. Rev. A 50, 3954), a formula with no fitted constant, on the binding and kinetic energies of Hartree–Fock orbitals from PySCF 2.15.1. Those are in def2-TZVP. The level with the largest share (79%) of the orbital that ωB97X-D3(BJ)'s ion lacks is moved to ωB97M-V's vertical ionisation energy, as is any that lies above that, and the others keep Hartree–Fock's energies, which are often too deep. The rates depend strongly on those levels, so they're rougher than the peak. It's the total over all the ions that a collision gives, but leaves out excitation followed by autoionisation. Orbitals of like energies are listed together. Atoms beyond Ne have that basis uncontracted, and SBKJC core potentials, after Huo and Kim (Chem. Phys. Lett. 319, 576). Ionisation from those cores is left out.", "on_G₀W₀'s_levels": "The same sum, on ωB97X-D3(BJ)'s orbitals in that basis, with their binding energies from PySCF's G₀W₀ (density-fitted, by analytic continuation), and with no level moved. Each estimates a band of the photoelectron spectrum, without spin–orbit coupling, though beyond about 20 eV a real band often breaks up into satellites. Levels that DFT puts deeper than 40 eV only keep DFT's energies, and are marked so. A level's make-up is Löwdin's, in the free atoms' orbitals. Each spin has levels of its own, which only roughly stand for the ion's multiplets.", "dipole_and_polarisability": "ωB97M-V without its VV10 term, in PySCF, with all electrons in x2c-TZVPPall and diffuse functions. The polarisability is the electronic part alone, from the dipole in small static fields."}, "checks_against_measurements": ["On 1 measured peak cross section of a transition metal's compound, BEB on Hartree–Fock's levels is off by 0.30 Å² (2.0%), but that is too few to judge. BEB on G₀W₀'s levels is off by 9.7%.", "The rates, and the cross sections away from the peak, aren't checked.", "On 23 measured first photoelectron bands of transition metals' compounds (mostly closed shells), G₀W₀ is off by a mean of 0.25 eV (2.6%) and at most 0.7 eV, which passes the limit of 5% that was set beforehand. Their deeper levels aren't checked.", "On 16 measured polarisabilities (of hydrides, halides, three metallocenes and OsO4), ωB97M-V is off by a mean of 0.31 Å³ (3.6%), which passes the limit of 6% that was set beforehand, as do its trends. It had no case like this one, so this counts as unchecked."], "vertical_ionisation_energy_eV": {"ωB97M-V": 8.8, "PBE0-D3(BJ)": 8.69, "r²SCAN-D4": 8.53, "B2GP-PLYP-D3(BJ)": 8.59, "CCSD(T)": 8.65}, "Hartree–Fock_orbitals_[binding_eV,kinetic_eV,electrons]": [[10.1, 36.2, 1, "moved to the ionisation energy"], [10.2, 31.4, 1], [11.2, 28.1, 1], [11.4, 17.5, 2], [11.5, 35.0, 1], [11.9, 26.2, 1], [12.3, 22.0, 2], [12.7, 22.5, 1], [12.8, 31.7, 1], [13.1, 42.7, 1], [13.5, 34.9, 1], [13.8, 24.9, 1], [14.2, 37.2, 1], [14.7, 33.5, 1], [27.4, 14.2, 2], [28.8, 15.6, 2], [47.1, 51.4, 1], [48.5, 50.4, 2], [54.9, 49.6, 3], [80.2, 33.1, 1], [85.4, 32.4, 1]], "BEB_cross_section_Å²": {"10 eV": 0.101, "12 eV": 0.542, "15 eV": 2.39, "20 eV": 5.48, "30 eV": 9.04, "50 eV": 11.6, "70 eV": 11.9, "100 eV": 11.3, "200 eV": 8.77, "500 eV": 5.06, "1000 eV": 3.04}, "its_peak": {"eV": 67, "Å²": 11.9}, "BEB_rate_coefficient_for_Maxwellian_electrons_m³_per_s": {"kT = 2 eV": {"value": 3.8e-16, "with_the_methods'_highest_and_lowest_ionisation_energies": [3.8e-16, 4e-16]}, "kT = 3 eV": {"value": 3e-15, "with_the_methods'_highest_and_lowest_ionisation_energies": [3e-15, 3.1e-15]}, "kT = 5 eV": {"value": 1.9e-14, "with_the_methods'_highest_and_lowest_ionisation_energies": [1.9e-14, 2e-14]}, "kT = 10 eV": {"value": 9.3e-14, "with_the_methods'_highest_and_lowest_ionisation_energies": [9.3e-14, 9.4e-14]}}, "on_G₀W₀'s_levels": {"G₀W₀_levels_[binding_eV,kinetic_eV,electrons,make-up]": [[8.7, 45.8, 1, "54% Mo 4d, 28% Br 4p"], [9.1, 35.1, 1, "46% Mo 4d, 28% Mo 5s"], [9.8, 47.1, 2, "76% Mo 4d"], [10.9, 18.2, 2, "90% Br 4p"], [11.2, 21.9, 1, "64% Br 4p, 24% Cl 3p"], [11.5, 26.1, 1, "55% Br 4p, 29% Mo 4d"], [11.7, 22.3, 2, "73% Cl 3p, 20% Br 4p"], [11.9, 25.1, 1, "48% Br 4p, 31% Cl 3p"], [12.1, 24.2, 1, "45% Cl 3p, 36% Br 4p"], [12.5, 28.3, 2, "54% Cl 3p, 31% Mo 4d"], [13.0, 25.3, 1, "69% Cl 3p"], [13.4, 29.0, 1, "53% Cl 3p, 26% Mo 4d"], [23.6, 14.5, 2, "90% Br 4s"], [24.4, 15.7, 2, "88% Cl 3s"], [43.8, 50.9, 1, "100% Mo 4p", "DFT's"], [44.8, 50.2, 2, "98% Mo 4p", "DFT's"], [47.5, 50.0, 3, "99% Mo 4p", "DFT's"], [71.9, 33.2, 1, "99% Mo 4s", "DFT's"], [74.4, 33.0, 1, "99% Mo 4s", "DFT's"]], "BEB_cross_section_Å²": {"10 eV": 0.188, "12 eV": 0.984, "15 eV": 3.42, "20 eV": 6.83, "30 eV": 10.8, "50 eV": 13.4, "70 eV": 13.6, "100 eV": 12.9, "200 eV": 9.85, "500 eV": 5.63, "1000 eV": 3.37}, "its_peak": {"eV": 64, "Å²": 13.7}, "BEB_rate_coefficient_for_Maxwellian_electrons_m³_per_s": {"kT = 2 eV": 5.7e-16, "kT = 3 eV": 4.3e-15, "kT = 5 eV": 2.5e-14, "kT = 10 eV": 1.1e-13}, "agreement": "Its first level, at 8.73 eV, is 1% below ωB97M-V's vertical ionisation energy without its spin–orbit shift. Its peak is 15% above that on Hartree–Fock's levels, and its rate at kT = 3 eV is 40% above theirs."}, "in_ωB97M-V": {"dipole_moment_D": 2.74, "mean_polarisability_Å³": 11.9}, "atoms_in_ωB97X-D3(BJ)_Å": "Mo 0.000 0.000 0.000; Cl -0.577 -2.188 0.053; Br 1.853 1.152 1.011", "run_times": ["ωB97X-D3(BJ) relaxations of a neutral species, with its vibrations, and its single points in four functionals and with spin–orbit coupling, and its ions at that structure, its Hartree–Fock orbitals and its dipole in small fields, in PySCF (3 atoms): 995 s on 4 vCPUs (AMD EPYC).", "ωB97X-D3(BJ) single points of a neutral and its cation, with the neutral's Hartree–Fock orbitals and G0W0 levels, in PySCF (3 atoms): 84 s on 4 vCPUs (Intel Xeon)."]}